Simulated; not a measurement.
{"formula": "Dy6TeO12", "space_group": "R-3", "property": "relaxed structure and formation energy", "method": {"name": "r²SCAN", "program": "our DFT code", "known_error": "On compounds of trivalent lanthanides with 4f in the core in our tests, it missed measured volumes by 1.5% and five formation enthalpies by 0.1 eV per atom on average. Its competing phases and elements may have used any of our builds. Put on one zero, their energies agreed within 0.13 meV per atom in nine of ten, but about one magnetic run in fifty ended in another state."}, "notes": ["A learned potential took the relaxation's first steps, and DFT finished it. No distortion of lower symmetry was looked for, except any that an order of spins or orbitals brings, so the crystal may be unstable against one.", "The values with spin–orbit coupling rest on a further run, with no atom moved. All the others leave it out. In our tests on six compounds, our DFT code and VASP differed by 0.01 eV per atom on average in the coupling's effect on the formation energy.", "The hull is built from a list of measured and predicted phases of these elements, in the same method. Most of those were relaxed by a learned potential and then loosely by DFT, which in a few left the potential's cell as it was.", "A label such as O1 counts that element's sites, in the structure's order.", "Our list of phases has no other structure of this formula, so none was compared.", "Dy is calculated as trivalent, with its 4f electrons held in the core, so their moment and levels are left out. Its PAW file is pslibrary's, regenerated with an added f projector that was set by agreement with VASP.", "Holding 4f in the core leaves false steps in formation energy from one lanthanide to the next. In our tests against measurement, and relative to La₂O₃, the sesquioxides in plain r²SCAN are bound too weakly by 0.4 eV for each Pr, 0.25 for Nd and 0.1 for Sm, and too strongly by up to 0.1 for Tb to Er and 0.2 for Tm. Gd's and Lu's, with 4f in the valence, are 0.15 and 0.2 too weak on that scale. The steps are smaller in alloys. The energy above the hull mostly cancels these steps. A frozen 4f shell overstates the lanthanides' contraction. In our r²SCAN tests against measured cells, insulators' volumes were typically 2% too large with Pr or Nd and 1 to 2% too small with Dy to Tm, against 0.5% too large with Y, La or Lu.", "The gap in r²SCAN is usually too narrow, but the 4f levels that are left out, above all Pr's and Tb's, can really lie inside a wide gap, and make the real one narrower still.", "Its values with spin–orbit coupling are our DFT code's without it, plus the changes that VASP finds in r²SCAN, since our DFT code can't add it with our PAW files that hold 4f electrons in the core."], "values": {"formation_energy_eV_per_atom": -3.434, "energy_above_hull_meV_per_atom": 0, "band_gap_eV": 3.53, "gap_is_direct": false, "least_direct_gap_eV": 3.7, "density_g_per_cm3": 8.37, "volume_Å3_per_atom": 13.52, "magnetic_order_without_4f_moments": "none", "formation_energy_with_spin_orbit_eV_per_atom": -3.422, "band_gap_with_spin_orbit_eV": 3.53, "least_direct_gap_with_spin_orbit_eV": 3.69, "dimensions_of_bonding": 3, "is_polar": false, "nearest_neighbours_Å": {"Te–O": 1.95, "Dy–O": 2.19}, "neighbours": {"Dy": "7 O at 2.19 to 2.66 Å", "Te": "6 O at 1.95 Å [TeO₆ octahedron, angles 86 to 94°]", "O1": "4 Dy at 2.19 to 2.27 Å", "O2": "1 Te at 1.95 Å and 3 Dy (1 at 2.38, 1 at 2.43 and 1 at 2.66 Å)"}, "shortest_distances_of_other_pairs_Å": {"Dy–Dy": 3.53}, "lowest_mixture_of_other_formulas": [{"formula": "Dy2O3", "space_group": "Ia-3", "share_of_atoms": 0.526, "formation_energy_eV_per_atom": -3.911, "structure_is_from": "the Materials Project"}, {"formula": "Dy2TeO6", "space_group": "P2_12_12_1", "share_of_atoms": 0.474, "formation_energy_eV_per_atom": -2.815, "structure_is_from": "the Materials Project"}], "energy_above_that_mixture_meV_per_atom": -43}, "structure": {"cell": {"a": 9.774, "c": 9.316}, "sites": [["Dy", "18f", 0.0418, 0.2537, 0.6435], ["Te", "3a", 0, 0, 0], ["O", "18f", 0.0328, 0.2239, 0.4012], ["O", "18f", 0.0408, 0.1854, 0.8888]], "relaxed_in": "r²SCAN", "before_relaxation": {"source": "a calculated one from the Open Quantum Materials Database", "space_group": "R-3", "cell": {"a": 9.781, "c": 9.323}, "sites": [["Dy", "18f", 0.0415, 0.2534, 0.6433], ["Te", "3a", 0, 0, 0], ["O", "18f", 0.0325, 0.2236, 0.401], ["O", "18f", 0.0402, 0.1865, 0.888]]}}, "notes_on_the_results": {"notes": ["Through its 7 O, Dy shares edges with 8 Dy and 1 Te, and corners with 2 Dy and 1 Te. Through its 6 O, Te shares edges with 6 Dy, and corners with 6 Dy.", "The formation energy is relative to hcp Dy (taken without spin, though weak 5d moments would lower that metal by about 20 meV per atom in r²SCAN with 4f frozen), trigonal Te and O₂ molecules.", "The relaxed crystal is itself among the listed phases, one built by analogy with a form of Y₆TeO₁₂.", "No moments survive from a start with parallel spins.", "The band gap is indirect, from a point near k = (0.54, −0.4, 0.17) to Γ. The least direct gap lies at Γ. Here k is in the reciprocal axes of the conventional cell.", "In VASP's r²SCAN, the gap with spin–orbit coupling is 3.52 eV, against 3.52 eV without it."]}, "run_times": {"relaxation_and_ground_state": ["The learned potential PET-OMat, first guess at the structure, which DFT may not use (19 atoms): 19 s on 4 vCPUs (Intel Xeon).", "Our DFT code, r²SCAN single point, 2 runs (19 atoms): 28 s (54 k-points, spin-polarised) and 38 s (160 k-points) on 4 vCPUs (Intel Xeon).", "Our DFT code, r²SCAN relaxation (19 atoms, 54 k-points, 6 steps): 7 s on 16 vCPUs (Intel Xeon).", "Our DFT code, r²SCAN single point with band energies (19 atoms, 54 k-points, bands at 63 k-points): 14 s on 16 vCPUs (Intel Xeon).", "Our DFT code, r²SCAN single point with band energies, 2 runs (19 atoms, 54 k-points): 16 s (bands at 15 k-points) and 25 s (bands at 18 k-points) on 4 vCPUs (Intel Xeon)."]}}